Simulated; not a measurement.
{"defect": "a vacancy of O", "passivant": "2 F", "place": "0.1 Å into the amorphous Al₂O₃ from interface 1, amorphous InGaZn₄O₇ under amorphous Al₂O₃", "stack": "amorphous Al₂O₃ on amorphous InGaZn₄O₇", "series": ["the passivants of one O vacancy (at O255, a vacancy of O) in a stack of amorphous Al₂O₃ on amorphous InGaZn₄O₇, by the passivant", "2 F at the O vacancy of amorphous Al₂O₃ in a stack of amorphous Al₂O₃ on amorphous InGaZn₄O₇, by its depth at interface 1, amorphous InGaZn₄O₇ under amorphous Al₂O₃"], "model": "The clean cell has 273 atoms and is 11.0 × 11.0 Å in the plane. It repeats 14 Å of amorphous InGaZn₄O₇ and 11 Å of amorphous Al₂O₃, with no vacuum. The periodic stack has 14 Å of amorphous InGaZn₄O₇ and 11 Å of amorphous Al₂O₃, with two abrupt interfaces and no hydrogen. Both glasses were melted and quenched together, with walls to keep their cations from mixing, on the learned potential NEP89, and then annealed on the learned potential PET-MAD, while a restraint kept the layers from polarising along the normal. This one was chosen from 10 that r²SCAN relaxed, by their energies, gaps, built-in fields and odd coordinations. r²SCAN aged it by keeping whichever of 490 local disturbances lowered it, and relaxed its atoms and its period at a fixed area. The disorder of so small a cell leaves a built-in field of about 0.6 V/nm in the amorphous Al₂O₃, in r²SCAN. It is one model of many possible local structures.", "method": "Plane-wave PAW DFT in our DFT code, with waves that fade out about a cutoff of 510 eV and end at 561, the one k-point (¼, ¼, ¼) and 0.01 eV of Gaussian smearing. The meta-GGA r²SCAN and the screened hybrid HSE06 each relaxed all the atoms, at a fixed lattice. The learned potential PET-MAD, which knows no charge, relaxed 88 starts of the bare defect and 56 with the passivant, and proposed their forms. Rough neutral single points, and then the relaxed states' orbitals, suggested which charges could be stable with the Fermi level between about -0.1 and 4.1 eV on HSE06's scale below. No charge past ±4 was tried, nor past ±2 in a cell that differs from the clean one only by an O atom or an added H. r²SCAN relaxed the likeliest forms, and any that were built by rule, with the charge +2, +1 or 0 when bare and 0 with the passivant. In each charge that the bare defect or the passivated one held, it also relaxed any new form among the lowest two that another learned potential found from those forms and 32 or more distortions. For the bare and the passivated defect that search had two rounds, whose starts and forms are counted together, repeats included. The second had more and other distortions, and handed up to twice as many forms to r²SCAN. HSE06 relaxed the lowest of them, and further starts. Each charge's lowest state was then solved again with a free spin and a search for lower electronic states. A charge counts only if it stays at the defect, and its periodic images are removed by this study's own solution of Komsa and Pasquarello's model for layered dielectrics. The single points are only of the charges that HSE06 holds. So small a cell can't show a shallow level. A layer's band edges are calculated apart, in the same functional on a k-mesh, and lined up by the potential at its inner atoms. They are the bulk material's, and lack a thin layer's confinement, though a monolayer's are those of the lone sheet. A crystal's have r²SCAN's shift from spin–orbit coupling, which nothing else has, and a glass's lie in the tails of its bands. No energy has vibrations or temperature.", "known_errors": "Against 10 measured activation energies of H₂'s reaction with dangling bonds and of the H's loss, with zero-point terms, HSE06 was 0.35 eV off on average (16% of their size). That missed our marks, but beat predicting no change between like cases. The others' mean misses were: HISS 0.36 eV (17%), r²SCAN 0.39 eV (18%). At the Si and Ge of a channel, its barriers counted from H₂ in the gas were on average 0.33 eV too low (21%), and its energies to free an H atom 0.48 eV too high (18%). Some of the measured barriers count from H₂ dissolved in the oxide, which could move that first error by 0.1 eV (6%) either way. Those are all in Si, SiGe, SiC or SiO₂, and no other material's, passivant's or step's energy was checked. r²SCAN's anharmonic X–H stretches were on average 2.6% from 12 measured ones, some of them on free surfaces. That failed our check, as it did no better between like cases than predicting no change. Against 10 measured levels of dangling bonds at Si and SiC under SiO₂, HSE06 was 0.58 eV off on average (28% of the gap). That failed our check, as it did no better between like cases than predicting no change. On Si its +1/0 levels were on average 0.31 eV too low (28%), and its 0/−1 levels 0.13 eV too high (12%). On SiC those of a C adatom over a second-layer C, which may not be the measured centre, were 2.01 eV too high (62%). Against 46 measured levels of main-group defects in bulk crystals, placed in the middle of such stacks' channels, HSE06 gave a value for 43, and was 0.13 eV off on average (7% of the gap). That missed our marks, but beat predicting no change between like cases. Against 24 measured levels of transition metals placed likewise, HSE06 was 0.18 eV off on average (13% of the gap). That passed our check. Against 9 measured levels in insulators, which are less surely assigned, HSE06 gave a value for 7, and was 0.54 eV off on average (8% of the insulator's calculated gap), mostly too low. That missed our marks, but beat predicting no change between like cases. Against 36 measured valence offsets at insulators, HSE06 was 0.73 eV off on average (36% of their size), mostly too low. That missed our marks, but beat predicting no change between like cases. HSE06's isotropic hyperfine couplings were a median of 22% from 9 measured ones. That missed our marks, but beat predicting no change between like cases. A 4×4 k-mesh moved r²SCAN's formation energies of seven defects by up to 0.03 eV (about 1%) in a stack on Si that is 12 Å wide, and a Si vacancy's by 0.18 eV (about 5%) in one of 11 Å. The search for forms had one round unless the method says two, and it can miss a lower one, above all in a glass. After one round, a harder search put some charge over 0.1 eV lower in r²SCAN in 18 of 70 random defects, by 0.55 eV on average (19% of those formation energies) and up to 1.3. After two, a third round did so in 8 of 50 others, by 0.47 eV on average (23% of those formation energies) and up to 1.0. A state with fewer than two unpaired electrons had our DFT code's light search for lower electronic states, and its standard one lowered none of 180 such states. In 139 defects, VASP's r²SCAN levels on the same structures differed by 0.02 eV on average (0.8% of the first layer's HSE06 gap). In 73 cases drawn at random, a wider search from another seed found a passivated form over 0.1 eV lower in r²SCAN for 21, by up to 3.44 eV (74% of its binding energy). In 69 cases, VASP's r²SCAN binding energy on the same structures differed by 0.03 eV on average (0.5%).", "notes": ["The lone interstitial: In HSE06's charge 0 it brings the new bonds Al148–F274 and Al164–F274. In HSE06's charge −1 it brings the new bonds Zn48–O87, Al148–F274 and Al164–F274. ", "In HSE06 the valence band of amorphous Al₂O₃ reaches into the gap of amorphous InGaZn₄O₇, to 0.14 eV, so a level or a Fermi level under that lies in that band.", "Bare: In r²SCAN charge +2 lies 1.45 eV lower, by its relaxation alone, once the defect has moved to a site nearby, which isn't counted here.", "Bare: No vacancy was annealed. An ionic glass can close up around an ionised one, so charge +2 may reach lower forms, which would raise its levels. In two bulk cells of amorphous IGZO, anneals gained 0.5 to 0.9 eV, though much of that may have been the glass's own ageing.", "Bare: The defect may have further levels in its own layer's wider gap, since a charge whose orbital lies in the bands of amorphous InGaZn₄O₇ can't be kept on it here.", "Bare: At a level outside the gap of amorphous InGaZn₄O₇, one of the two charges would in time give its carrier to those bands. It stays at the defect here, since this thin cell's gap is wider or its own atoms hold it.", "With the passivant: No other charge was run, as no form had an orbital at the defect that could take one in that range. This cell can't show a shallow level.", "With the passivant: The defect may have further levels in its own layer's wider gap, since a charge whose orbital lies in the bands of amorphous InGaZn₄O₇ can't be kept on it here.", "Bare: In a separate study of the same states, a cell of twice the area moved HSE06's level +2/+1 by +0.25 eV (10% of the gap) and +1/0 by -0.27 eV (11% of the gap). So the levels aren't converged to better than that."], "conventions": "Edges, levels and orbitals count from each functional's own valence edge of amorphous InGaZn₄O₇, where that layer comes nearest to the bare defect, though a lone interstitial inside that layer counts from the edge at its own place. A built-in field makes that edge vary with depth, which moves any energy that changes the charge. A binding energy is what it takes to remove the passivant, and a reaction energy is negative where passivation gives energy off. An energy at an edge or at mid-gap has the Fermi level there in amorphous InGaZn₄O₇, and each defect in its lowest held charge. Atoms keep their numbers in the clean stack, added ones follow those, and z runs across the layers. Each near atom is at its periodic image nearest the defect, so a bond may cross the cell's edge. An IAO charge is an atom's charge in our DFT code's intrinsic atomic orbitals.", "band_edges_eV": {"HSE06": {"amorphous InGaZn₄O₇": {"valence": 0.0, "conduction": 2.47}, "amorphous Al₂O₃": {"valence": 0.14, "conduction": 5.58}}, "HISS": {"amorphous InGaZn₄O₇": {"valence": 0.0, "conduction": 3.4}, "amorphous Al₂O₃": {"valence": 0.06, "conduction": 6.56}}, "TASK": {"amorphous InGaZn₄O₇": {"valence": 0.0, "conduction": 2.25}, "amorphous Al₂O₃": {"valence": 0.01, "conduction": 6.13}}, "r²SCAN": {"amorphous InGaZn₄O₇": {"valence": 0.0, "conduction": 1.32}, "amorphous Al₂O₃": {"valence": 0.09, "conduction": 4.47}}}, "binding_energy_eV": {"against 2 free F atoms": {"with both in charge 0": {"HSE06": 10.8, "HISS": 11.4, "r²SCAN": 11.33}, "at the valence edge": {"HSE06": 5.29, "HISS": 4.77, "r²SCAN": 7.71}, "at mid-gap": {"HSE06": 7.76, "HISS": 8.17, "r²SCAN": 9.04}, "at the conduction edge": {"HSE06": 10.24, "HISS": 11.4, "r²SCAN": 10.36}}, "against 2 separate atoms of interstitial F, as found at one place 3.7 Å into the amorphous Al₂O₃": {"at the valence edge, where HSE06 gives that the charge 0": {"HSE06": 2.07, "r²SCAN": 3.2}, "at mid-gap, where HSE06 gives that the charge −1": {"HSE06": 3.21, "r²SCAN": 3.2}, "at the conduction edge, where HSE06 gives that the charge −1": {"HSE06": 3.21, "r²SCAN": 3.2}}}, "reaction_energy_at_mid-gap_eV": {"exchanging atoms with F₂ molecules": {"HSE06": -6.21, "HISS": -6.87, "r²SCAN": -7.32}}, "effect on the gap of amorphous InGaZn₄O₇": {"bare, it has the charge +2 across the gap, as a fixed charge or an ionised donor; with the passivant, it is neutral across the gap": ["HSE06", "r²SCAN"], "bare, it has a deep level in the gap; with the passivant, it is neutral across the gap": ["HISS"]}, "lowest_held_charges_as_the_Fermi_level_rises_through_that_gap": {"bare": {"HSE06": ["+2"], "HISS": ["+2", "0"], "TASK": ["+2", "0"], "r²SCAN": ["+2"]}, "passivated": {"HSE06": ["0"], "HISS": ["0"], "r²SCAN": ["0"]}}, "charge_transition_levels_eV": {"bare": {"+2/0": {"HSE06": 2.76, "HISS": 3.31, "TASK": 2.05, "r²SCAN": 1.81}}, "passivated": "No deep level was found."}, "agreement_of_the_functionals": {"spread_of_the_binding_energy_at_mid-gap": "1.28 eV, or 16% of HSE06's binding energy", "all_give_the_reaction_with_the_elements_one_sign": true, "all_give_one_effect_on_the_gap": false}, "bare_at_mid-gap_in_HSE06": [{"charge": "+2", "net_spin_moment_mu_B": 0, "atoms": [{"atom": "Al146", "bonds_angstrom": {"O269": 1.797, "O245": 1.83, "O78": 1.955, "O101": 1.968, "O104": 1.983}, "iao_charge": 1.24, "iao_charge_in_the_clean_stack": 1.25}, {"atom": "Al144", "bonds_angstrom": {"O216": 1.712, "O273": 1.721, "O222": 1.74, "O228": 1.773}, "bond_angles_degrees": [90.2, 93.4, 102.6, 119.8, 122.2, 126.5], "iao_charge": 1.26, "iao_charge_in_the_clean_stack": 1.2}, {"atom": "Zn34", "bonds_angstrom": {"O203": 1.894, "O215": 1.976, "O143": 2.099, "O248": 2.205}, "bond_angles_degrees": [81.2, 82.0, 83.4, 92.7, 120.0, 140.9], "iao_charge": 1.52, "iao_charge_in_the_clean_stack": 1.54}, {"atom": "Zn24", "bonds_angstrom": {"O203": 1.902, "O247": 1.947, "O104": 2.051, "O273": 2.084, "O237": 2.195}, "iao_charge": 1.54, "iao_charge_in_the_clean_stack": 1.56}, {"atom": "Ga9", "bonds_angstrom": {"O258": 1.775, "O247": 1.791, "O77": 1.848, "O237": 1.904}, "bond_angles_degrees": [94.0, 103.3, 110.3, 114.2, 116.8, 118.6], "iao_charge": 1.08, "iao_charge_in_the_clean_stack": 1.06}, {"atom": "O104", "bonds_angstrom": {"Al186": 1.855, "Al146": 1.983, "Zn38": 2.027, "Zn24": 2.051}, "bond_angles_degrees": [93.8, 96.5, 97.7, 102.0, 119.9, 137.9], "iao_charge": -1.07, "iao_charge_in_the_clean_stack": -1.06}, {"atom": "In15", "bonds_angstrom": {"O197": 2.065, "O237": 2.066, "O121": 2.094, "O202": 2.095}, "bond_angles_degrees": [85.9, 89.1, 106.0, 113.7, 118.2, 126.6], "iao_charge": 1.2, "iao_charge_in_the_clean_stack": 1.19}, {"atom": "O143", "bonds_angstrom": {"Ga5": 1.87, "Zn53": 1.995, "Zn34": 2.099}, "bond_angles_degrees": [86.8, 109.8, 119.0], "iao_charge": -1.06, "iao_charge_in_the_clean_stack": -1.0}], "distances_across_the_defect_angstrom": {"Zn34–Zn24": 3.0, "Al144–Zn34": 3.1, "Al144–Zn24": 3.41, "Al146–Zn24": 3.49, "Al146–Al144": 3.88, "Al146–Zn34": 4.02}, "new_bonds_angstrom": {"Zn34–O143": 2.1, "O87–Al192": 1.99, "O101–Al186": 1.86, "O104–Al146": 1.98, "Al179–O230": 1.93}, "broken_bonds_angstrom": {"Ga9–O104": 3.36, "In15–O143": 2.53, "Zn34–O222": 2.64, "O101–Al144": 2.99, "Al181–O230": 3.17}, "largest_move_of_a_host_atom_angstrom": {"within 5 Å": 1.24, "beyond": 0.52}, "included_correction_for_periodic_images_eV": 0.26}], "passivated_in_HSE06": [{"charge": "0", "net_spin_moment_mu_B": 0, "atoms": [{"atom": "F274", "bonds_angstrom": {"Al146": 1.939, "Al144": 1.985}, "bond_angles_degrees": [97.0], "iao_charge": -0.57}, {"atom": "F275", "bonds_angstrom": {"Al146": 1.88, "Zn24": 2.048}, "bond_angles_degrees": [124.4], "iao_charge": -0.62}, {"atom": "Al146", "bonds_angstrom": {"O245": 1.808, "F275": 1.88, "O101": 1.925, "O269": 1.935, "F274": 1.939, "O78": 1.989}, "iao_charge": 1.27, "iao_charge_in_the_clean_stack": 1.25}, {"atom": "Al144", "bonds_angstrom": {"O216": 1.797, "O228": 1.843, "O101": 1.917, "O273": 1.918, "O222": 1.981, "F274": 1.985}, "iao_charge": 1.25, "iao_charge_in_the_clean_stack": 1.2}, {"atom": "Zn34", "bonds_angstrom": {"O248": 1.964, "O222": 1.965, "O203": 1.988, "O215": 2.046}, "bond_angles_degrees": [81.6, 83.0, 92.1, 104.0, 147.1, 173.0], "iao_charge": 1.54, "iao_charge_in_the_clean_stack": 1.54}, {"atom": "Zn24", "bonds_angstrom": {"O203": 1.847, "O247": 1.977, "F275": 2.048, "O237": 2.189, "O273": 2.209}, "iao_charge": 1.56, "iao_charge_in_the_clean_stack": 1.56}, {"atom": "Ga4", "bonds_angstrom": {"O104": 1.813, "O115": 1.846, "O77": 1.867, "O215": 1.885}, "bond_angles_degrees": [93.7, 104.0, 108.4, 110.9, 119.1, 120.6], "iao_charge": 1.13, "iao_charge_in_the_clean_stack": 1.13}, {"atom": "O248", "bonds_angstrom": {"Al185": 1.798, "Ga5": 1.85, "Zn34": 1.964}, "bond_angles_degrees": [89.4, 103.2, 115.7], "iao_charge": -0.96, "iao_charge_in_the_clean_stack": -0.84}], "distances_across_the_defect_angstrom": {"Al146–Al144": 2.94, "Al144–Zn34": 3.05, "Al144–Zn24": 3.18, "Zn34–Zn24": 3.26, "Al146–Zn24": 3.48, "Al146–Zn34": 4.35}, "new_bonds_angstrom": {"Ga4–O104": 1.81, "Zn24–F275": 2.05, "Al144–F274": 1.99, "Al146–F274": 1.94, "Al146–F275": 1.88}, "broken_bonds_angstrom": {"Ga4–O248": 3.45, "Ga9–O104": 3.07, "Zn24–O104": 3.42}, "largest_move_of_a_host_atom_angstrom": {"within 5 Å": 1.21, "beyond": 0.32}, "included_correction_for_periodic_images_eV": 0.0, "near_atoms_angstrom": {"F274": [0.94, 0.09, 0.07], "F275": [-1.4, -0.02, -0.16], "Al146": [-0.34, 1.53, -0.15], "Zn24": [-0.67, -1.93, -0.03], "Al144": [0.82, -0.04, 2.05], "O101": [-0.36, 1.45, 1.77], "O273": [-0.73, -1.17, 2.04], "O78": [-0.52, 1.25, -2.11], "O203": [0.94, -2.81, 0.23], "Zn34": [2.58, -1.69, 0.19], "O245": [0.67, 3.03, -0.26], "O269": [-2.06, 2.33, 0.18], "O228": [2.17, 1.22, 1.96], "O237": [-1.57, -1.95, -2.02], "Zn53": [1.22, 0.55, -2.96], "Al186": [-2.5, -0.59, 2.03], "Zn31": [-1.87, -0.13, -2.7], "O222": [2.4, -1.23, 2.09], "Zn38": [-3.54, 1.06, -0.32], "O104": [-3.68, -0.51, 0.74], "O247": [-2.25, -3.05, 0.35], "O216": [0.83, 0.26, 3.82], "O215": [4.16, -0.4, 0.34], "O102": [-3.66, 0.44, -2.21], "Al185": [1.71, -4.0, -0.76], "O248": [3.16, -3.01, -1.14], "Ga5": [3.09, -2.06, -2.73], "O77": [-4.71, -1.95, -1.28], "Ga4": [-5.23, -1.39, 0.42], "O115": [-5.36, -2.59, 1.81]}}], "higher_forms_with_the_passivant": {"charge 0": {"r²SCAN": [{"eV_higher": 0.86, "net_spin_moment_mu_B": 0, "new_bonds_angstrom": {"Ga4–O104": 1.88, "Zn24–F275": 2.18, "Zn34–O248": 1.97, "Zn34–F274": 1.94, "Zn52–F274": 2.11, "Zn53–F274": 2.18, "Al144–F275": 2.03, "Al146–F275": 1.8}, "broken_bonds_angstrom": {"Ga4–O248": 3.66, "Ga9–O104": 2.92}}, {"eV_higher": 1.07, "net_spin_moment_mu_B": 0, "new_bonds_angstrom": {"Zn24–F274": 2.0, "Zn34–F275": 1.99, "Al146–F274": 1.81, "Al146–F275": 1.86}}, {"eV_higher": 1.2, "net_spin_moment_mu_B": 0, "new_bonds_angstrom": {"Zn24–O104": 1.98, "Zn34–F274": 2.06, "Zn38–O261": 2.16, "Al146–F274": 1.87, "Al186–F275": 1.85, "Al192–F275": 1.89}, "broken_bonds_angstrom": {"Ga9–O104": 2.87}}, {"eV_higher": 1.44, "net_spin_moment_mu_B": 0, "new_bonds_angstrom": {"Zn24–F274": 2.09, "Zn34–F275": 1.89, "Zn52–F275": 2.14, "Zn53–F275": 2.17, "Al144–F274": 2.12, "Al146–F274": 1.79}}]}}, "run_times": ["r²SCAN relaxation in our DFT code, 55 runs (272 to 274 atoms): 41 to 766 s each on 16 vCPUs (AMD EPYC, Intel Xeon).", "search of the defect's forms with the learned potential PET-MAD, 6 runs (272 to 274 atoms): 246 to 840 s each on 16 vCPUs (AMD EPYC).", "r²SCAN single point with a search for lower states in our DFT code, 8 runs (272 to 274 atoms): 120 to 245 s each on 16 vCPUs (AMD EPYC).", "r²SCAN rough single points on the proposed forms in our DFT code, 13 runs (272 to 274 atoms): 59 to 159 s each on 16 vCPUs (AMD EPYC, Intel Xeon).", "relaxations with a learned potential, and not DFT, 10 runs (272 to 274 atoms): 8 to 21 s each on one shared H100.", "HSE06 relaxation in our DFT code, 4 runs (272 to 274 atoms): 296 to 400 s each on 16 vCPUs (AMD EPYC).", "HSE06 single point with a search for lower states in our DFT code (273 atoms): 607 s on 32 vCPUs (AMD EPYC).", "HSE06 relaxation in our DFT code, 4 runs (272 to 274 atoms): 17 to 19 s each on one H200.", "HSE06 relaxation in our DFT code, 2 runs (272 to 274 atoms): 558 to 2,142 s each on 32 vCPUs (AMD EPYC).", "HSE06 single point with a search for lower states in our DFT code, 5 runs (272 to 274 atoms): 35 to 43 s each on one H200.", "HISS single point with a search for lower states in our DFT code, 3 runs (272 to 274 atoms): 58 to 70 s each on one H100.", "HISS single point with a search for lower states in our DFT code (273 atoms): 625 s on 32 vCPUs (AMD EPYC).", "HISS single point with a search for lower states in our DFT code (272 atoms): 55 s on one H200.", "TASK single point with a search for lower states in our DFT code, 4 runs (272 to 273 atoms): 135 to 348 s each on 16 vCPUs (AMD EPYC).", "HSE06 relaxation in our DFT code (274 atoms): 46 s on one H100.", "HSE06 single point with a search for lower states in our DFT code (274 atoms): 47 s on one H100."]}